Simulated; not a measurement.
{"formula": "Mg3TeO6", "space_group": "R-3", "property": "Bader charges", "method": {"name": "r²SCAN, with Bader's analysis of the density", "program": "our DFT code", "known_error": "In our tests on over 100 crystals, our DFT code's and VASP's mean charges of an element differed by 0.01 e in the median, and by about 0.3 e at most, in perchlorates, where our DFT code's match a calculation with all the electrons."}, "notes": ["A Bader charge is not an oxidation state: in a salt it's usually smaller, and in an alloy it also counts how the atoms share the space.", "Our own script averages the atoms' charges, and gives any maximum of the density on a bond between two like atoms of a non-metal or metalloid to those atoms.", "The values leave out spin–orbit coupling.", "The remaining notes are on the crystal's structure and ground state.", "The gap in r²SCAN is typically 20 to 30% too narrow, by our tests."], "caution": "The crystal's structure or ground state is in some doubt; see the notes after the results.", "structure": {"cell": {"a": 8.6, "c": 10.322}, "sites": [["Mg", "18f", 0.0404, 0.2653, 0.2111], ["Te", "3a", 0, 0, 0], ["Te", "3b", 0, 0, 0.5], ["O", "18f", 0.025, 0.1857, 0.8844], ["O", "18f", 0.0291, 0.2017, 0.4006]], "relaxed_in": "r²SCAN", "starting_structure": "a calculated one from the Materials Project"}, "values": {"mean_charges_e": {"Mg": 1.77, "Te": 3.46, "O": -1.46}, "mean_basin_volumes_Å3": {"Mg": 4.9, "Te": 8.2, "O": 14.6}}, "ground_state": {"method": "r²SCAN", "program": "our DFT code", "energy_above_hull_meV_per_atom": 0, "magnetic_order": "none"}, "notes_on_the_results": {"notes": ["The remaining notes are on the crystal's structure and ground state.", "Learned potentials relaxed some other structures of this formula and put them higher, and DFT didn't calculate them, so one may still be lower."]}, "run_times": {"this_property": ["Our DFT code, r²SCAN single point with Bader charges (20 atoms, 196 k-points): 6 s on 16 vCPUs (AMD EPYC)."]}}